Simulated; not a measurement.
{"formula": "NbAsPCl13", "space_group": "Cmc2_1", "property": "effective masses", "method": {"name": "r²SCAN+rVV10 without spin–orbit coupling or phonons, as the bare bands' conductivity masses, averaged over each edge's carriers at 300 K", "program": "The DFT code and BoltzTraP2 26.3.1"}, "notes": ["A carrier's mass is the harmonic mean over directions.", "The distance to the next band is the least at one k-point, among the states within 0.1 eV of the edge.", "A density-of-states mass gives the effective density of states at 300 K, and can lie under the conductivity mass where a band isn't parabolic.", "Values are capped at 50 mₑ. A heavier mass is only rough, and the interpolation's noise can make it far too light.", "Coordinates of k are in the reciprocal axes of the conventional cell.", "The remaining notes are on the crystal's structure and ground state.", "In a crystal of molecules, the gap in r²SCAN+rVV10 was typically 35 to 45% narrower than by G₀W₀ in our tests."], "structure": {"cell": {"a": 9.906, "b": 15.733, "c": 11.374}, "sites": [["Nb", "4a", 0, 0.2117, 0], ["As", "4a", 0, 0.4559, 0.1475], ["P", "4a", 0, 0.1336, 0.4655], ["Cl", "4a", 0, 0.0915, 0.1251], ["Cl", "4a", 0, 0.1323, 0.6366], ["Cl", "4a", 0, 0.251, 0.4118], ["Cl", "4a", 0, 0.3334, 0.88], ["Cl", "4a", 0, 0.4443, 0.3411], ["Cl", "8b", 0.1606, 0.0761, 0.4067], ["Cl", "8b", 0.1679, 0.454, 0.6328], ["Cl", "8b", 0.1693, 0.1492, 0.8842], ["Cl", "8b", 0.1695, 0.2749, 0.1213]], "relaxed_in": "r²SCAN+rVV10", "starting_structure": "a measured one from the Crystallography Open Database"}, "values": {"electron_mass_mₑ": 43, "electron_masses_by_direction_mₑ": {"along c": 25, "along a": "over 50", "along b": "over 50"}, "electron_density_of_states_mass_mₑ": 17, "effective_density_of_conduction_states_at_300_K_per_cm3": 1.7e+21, "conduction_bottom_at": "zone-boundary point k = (0, 1, 0)", "distance_to_the_next_conduction_band_eV": 0.0, "hole_mass_mₑ": 6.2, "hole_masses_by_direction_mₑ": {"along b": 3.8, "along a": 7.1, "along c": 13}, "hole_density_of_states_mass_mₑ": 6.8, "effective_density_of_valence_states_at_300_K_per_cm3": 4.4e+20, "valence_top_at": "zone-boundary point k = (0, 1, 0)", "distance_to_the_next_valence_band_eV": 0.0}, "ground_state": {"method": "r²SCAN+rVV10", "program": "dft", "energy_above_hull_meV_per_atom": 6, "magnetic_order": "none"}, "notes_on_the_results": {"notes": ["Electrons, whose edge lies at the zone-boundary point k = (0, 1, 0): 24.7 mₑ along c, 50 along a and 110 along b, with a harmonic mean of 43.3. Their density-of-states mass, with all bands and valleys, is 16.8 mₑ. At the edge's own wavevector, the next band lies 0.04 eV higher. Among the states within 0.1 eV of the edge, that vertical distance falls to zero.", "The remaining notes are on the crystal's structure and ground state.", "Its volume ends 8% smaller than in the measured structure from which it began. The calculation leaves out thermal and zero-point expansion."], "on_the_method": {"known_error": "We have no test on crystals of molecules or on bands as narrow as its electrons' and holes', whose masses depend strongly on the functional, and whose real carriers often hop as small polarons."}}, "run_times": {"this_property": ["r²SCAN+rVV10 single point with band energies, 6 runs (32 atoms, 16 k-points): from 15 s (bands at 1 k-point) to 4.2 min (bands at 320 k-points) on 16 vCPUs (Intel Xeon), summing to 11 min.", "BoltzTraP2, band interpolation and Boltzmann transport (32 atoms, 16 bands, 102 irreducible k-points): 3 s on 4 vCPUs (Intel Xeon).", "Together these used 2.9 vCPU-hours."]}}